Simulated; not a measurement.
{"formula": "Y5O4(SeO3)2Cl3", "space_group": "C2/m", "property": "refractive index and optical absorption", "method": {"name": "r²SCAN by independent particles, moved to HSE06's gap, without excitons, local fields, phonons or spin–orbit coupling", "program": "dft", "known_error": "In our tests on 54 crystals with direct gaps over 1.2 eV, it missed the refractive index measured below the gap by 3% on average, while Abbe numbers were about a quarter too high, and absorption near the edge was often only half the measured."}, "notes": ["Local fields, which are strong in a molecule or a molecular ion, would lower the index most along its bonds, and can halve the birefringence.", "The remaining notes are on the crystal's structure and ground state.", "The gap in r²SCAN is typically 20 to 30% too narrow, by our tests."], "structure": {"cell": {"a": 12.089, "b": 5.452, "c": 9.798, "beta": 90.8}, "sites": [["Y", "2a", 0, 0, 0], ["Y", "4i", 0.2868, 0, 0.8971], ["Y", "4i", 0.4029, 0, 0.2341], ["Se", "4i", 0.0939, 0, 0.317], ["Cl", "2d", 0, 0.5, 0.5], ["Cl", "4i", 0.1637, 0, 0.6509], ["O", "4i", 0.2285, 0, 0.2885], ["O", "8j", 0.0584, 0.2376, 0.205], ["O", "8j", 0.1435, 0.2544, 0.9407]], "relaxed_in": "r²SCAN", "starting_structure": "a guess, made by putting other elements into another crystal's structure, and relaxing or resizing it with learned potentials"}, "values": {"refractive_index_at_long_wavelengths": 1.89, "electronic_permittivity": 3.56, "refractive_index_at_589_nm": 1.92, "refractive_index_at_589_nm_by_polarisation": {"at 26° from c": 1.86, "along b": 1.92, "at 27° from a": 1.97}, "birefringence_at_long_wavelengths": 0.098, "birefringence_at_589_nm": 0.105, "abbe_number": 42, "onset_of_direct_absorption_at_1_per_μm_eV": 5.78, "onset_above_band_gap_eV": 0.35, "onset_of_direct_absorption_at_10_per_μm_eV": 5.98, "direct_absorption_at_589_nm_per_μm": 0, "efficiency_of_an_ideal_solar_cell_0.5_μm_thick_by_direct_absorption_percent": 0.0}, "ground_state": {"method": "r²SCAN", "program": "dft", "energy_above_hull_meV_per_atom": 5, "magnetic_order": "none"}, "notes_on_the_results": {"notes": ["Every transition is moved up by 1.07 eV, which makes the least direct gap 5.63 eV, as in HSE06. The band gap in HSE06 is 5.43 eV, and without phonons nothing is absorbed between the two.", "The transition across r²SCAN's least direct gap, at Γ, is forbidden or nearly so: its Kane energy 2|p|²/m is under 0.01 eV. The first transition at that point whose mean Kane energy is 1 eV or more lies 1.58 eV higher.", "Some polarisation reaches 1 per μm at 5.76 eV, and at 5.96 eV all of them do, a spread of 0.20 eV. The first polarisation lies at 9° from a and the last at 32° from c, 68° apart.", "Up to 13 eV, the mean ε₂, smoothed by 0.1 eV, has peaks of 5.4 at 9.1 eV and 5.0 at 11.6 eV.", "The onsets share the error of HSE06's gap. In our tests on crystals other than halides to which it gave 4 to 6 eV, HSE06 missed 14 measured band gaps by 0.4 eV on average, nearly always too narrow, and 28 edges of absorption by as much, either way."]}, "run_times": {"this_property": ["HSE06 single point with band energies (20 atoms, 24 k-points, bands at 6 k-points): 35 s on 16 vCPUs (Intel Xeon).", "r²SCAN single point with independent-particle optics (20 atoms, 60 k-points, 30-point k-mesh for the optics, 176 bands, k·p interpolation between the k-points): 2.9 min on 4 vCPUs (Intel Xeon).", "r²SCAN single point with independent-particle optics (20 atoms, 60 k-points, 1 k-point for the optics, 66 empty bands): 57 s on 4 vCPUs (Intel Xeon).", "Together these used 25 vCPU-minutes."]}}